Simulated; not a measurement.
{"formula": "LiPd2S3", "space_group": "R-3m", "property": "relaxed structure and formation energy", "method": {"name": "r²SCAN+rVV10", "program": "dft", "known_error": "On layered crystals in our tests, it missed measured formation enthalpies by 0.08 eV per atom and volumes by 1.9% on average. Its competing phases and elements may have used any of our builds. Put on one zero, their energies agreed within 0.13 meV per atom in nine of ten, but about one magnetic run in fifty ended in another state."}, "notes": ["The hull is built from a list of measured and predicted phases of these elements, in the same method. Most of those were relaxed by a learned potential and then loosely by DFT, which in a few left the potential's cell as it was.", "In our tests the cohesive energies of 22 transition metals missed by 0.4 eV per atom on average, and a compound carries its elements' errors in proportion.", "A label such as Pd1 counts that element's sites, in the structure's order.", "The formation energy is relative to bcc Li, fcc Pd (ferromagnetic in r²SCAN+rVV10, unlike the real metal; the moments lower that metal by about 10 meV per Pd atom) and orthorhombic S₈.", "Our list of phases has no other structure of this formula, so none was compared."], "caution": "Some of these results are doubtful; see the notes after them.", "values": {"formation_energy_eV_per_atom": -0.576, "energy_above_hull_meV_per_atom": 122, "cohesive_energy_eV_per_atom": 3.87, "band_gap_eV": 0.63, "gap_is_direct": true, "least_direct_gap_eV": 0.63, "density_g_per_cm3": 4.68, "volume_Å3_per_atom": 18.7, "magnetic_order": "none", "dimensions_of_bonding": 2, "is_polar": false, "nearest_neighbours_Å": {"Pd–S": 2.34, "Li–S": 2.63}, "neighbours": {"Li": "3 S at 2.63 Å [LiS₃, with angles of 84°]", "Pd1": "6 S at 2.38 Å [PdS₆ octahedron, angles 85 to 95°]", "Pd2": "4 S at 2.34 Å [PdS₄ square, angles 87 to 93°]", "S": "3 Pd (2 at 2.34 and 1 at 2.38 Å) and 1 Li at 2.63 Å"}, "shortest_distances_of_other_pairs_Å": {"Li–Pd": 2.93, "Pd–Pd": 3.45}, "lowest_mixture_of_other_formulas": [{"formula": "PdS", "space_group": "P4_2/m", "share_of_atoms": 0.5, "formation_energy_eV_per_atom": -0.469, "structure_is_from": "the Materials Project"}, {"formula": "Li2S", "space_group": "Fm-3m", "share_of_atoms": 0.25, "formation_energy_eV_per_atom": -1.511, "structure_is_from": "the Materials Project"}, {"formula": "PdS2", "space_group": "Pbca", "share_of_atoms": 0.25, "formation_energy_eV_per_atom": -0.343, "structure_is_from": "the Materials Project"}], "energy_above_that_mixture_meV_per_atom": 122}, "structure": {"cell": {"a": 6.904, "c": 16.311}, "sites": [["Li", "6c", 0, 0, 0.1795], ["Pd", "3a", 0, 0, 0], ["Pd", "9e", 0.5, 0, 0], ["S", "18h", 0.1641, 0.8359, 0.5901]], "relaxed_in": "r²SCAN+rVV10", "before_relaxation": {"source": "a guess, made by putting other elements into a structure that a learned potential had relaxed, and scaling its cell", "space_group": "R-3m", "cell": {"a": 6.546, "c": 18.173}, "sites": [["Li", "6c", 0, 0, 0.1925], ["Pd", "3a", 0, 0, 0], ["Pd", "9e", 0.5, 0, 0], ["S", "18h", 0.1635, 0.8365, 0.6051]]}}, "notes_on_the_results": {"notes": ["DFT reaches this structure both by itself and after a learned potential has taken the relaxation's first steps. No distortion of lower symmetry was looked for, except any that an order of spins or orbitals brings, so the crystal may be unstable against one.", "With a gap as narrow as this crystal's, r²SCAN+rVV10 can put the wrong valley lowest, as it does in Ge.", "Through its 3 S, Li shares a face with 1 Pd, and corners with 6 Pd. Through its 6 S, Pd1 shares faces with 2 Li, and edges with 6 Pd. Through its 4 S, Pd2 shares edges with 2 Pd, and corners with 4 Li and 4 Pd (Pd–S–Pd 95°).", "The strongest bonds, judged by their lengths, form layers, and the shortest contact between those is Li–Pd at 3.20 Å.", "No moments survive from a start with parallel spins.", "The band gap is direct, at the zone-boundary point k = (0, 0.5, 1). Here k is in the reciprocal axes of the conventional cell.", "At its size, the gap in r²SCAN+rVV10 is typically 20 to 40% too narrow, by our tests, and can be under half the real one."]}, "run_times": {"relaxation_and_ground_state": ["The learned potential PET-MAD, first guess at the structure, which DFT may not use (12 atoms): 7 s on 4 vCPUs (AMD EPYC).", "r²SCAN+rVV10 single point, 3 runs (12 atoms): from 11 s (50 k-points, spin-polarised) to 21 s (6×6×6 k-mesh) on 4 vCPUs (Intel Xeon), summing to 43 s.", "r²SCAN+rVV10 relaxation, 2 runs (12 atoms): 10 s (108 k-points, 7 steps) and 10 s (6×6×6 k-mesh, 2 steps) on 16 vCPUs (Intel Xeon).", "r²SCAN+rVV10 relaxation, 2 runs (12 atoms, 3×3×3 k-mesh): 15 s (5 steps) and 18 s (6 steps) on 4 vCPUs (Intel Xeon).", "r²SCAN+rVV10 single point with band energies (12 atoms, 5×5×5 k-mesh, bands at 65 k-points): 14 s on 16 vCPUs (Intel Xeon).", "r²SCAN+rVV10 single point with band energies (12 atoms, 5×5×5 k-mesh, bands at 6 k-points): 15 s on 4 vCPUs (Intel Xeon).", "Together these used 16 vCPU-minutes."]}}